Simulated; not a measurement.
{"film": "amorphous In–Ga–Zn oxide (In:Ga:Zn = 1:2:1)", "defect": "one or two trapped holes", "series": "Trapped holes in amorphous In–Ga–Zn oxide (In:Ga:Zn = 1:2:1), from site to site", "method": "Plane-wave PAW DFT in our DFT code, at the one k-point (¼, ¼, ¼) and at the film's own fixed lattice. r²SCAN found the structures, with the middle of a smooth cutoff at 330 eV in the searches and then at 540 eV. HSE06, DD-PBE0 and HISS are single points at those structures, at 510 eV. DD-PBE0 has 1/ε∞ = 0.287 of exact exchange, by the film's calculated ε∞, and HISS is a double range-separated hybrid. An even number of electrons was relaxed without spin, and then tested for a lower magnetic state in r²SCAN, but not in the hybrids. \"HSE06, relaxed\" is no single point, but has each structure converged again in HSE06. At each charge DFT relaxed starting structures about the site. Where a first round of those gave a form of the wanted sort, with an even number of electrons, a learned potential proposed more. The lowest form of that sort was taken, which needn't be the lowest in the cell. Where hops were searched, it then settled, step by step, into any lower minimum that it reaches with its charge kept, either over less than 0.2 eV or, if that minimum is no hop away, by a way no higher than its lowest hop. The film wasn't annealed about it. No atom comes or goes, and charge 0 is the perfect film. At +2 two O are bonded, as a peroxide. The first starts lay within about 3.5 Å of the chosen O, and were followed wherever they relaxed to. At +1 one hole is trapped, within 4.2 Å of the chosen O, and may lie on other atoms. A single hole counts as trapped if two atoms have at least 0.45 of its spin in r²SCAN, by Hirshfeld's moments. r²SCAN tends to spread a hole, and to distort the film too little about it. It may find none where a hybrid would, and the hybrids' single points may bind one too weakly. That, or a missed form, would make the correlation energy U too low. So a hole was also relaxed in HSE06 directly, with the metals pushed back from one O near the defect, and the spin set there. It began from r²SCAN's lowest minimum, or from the form with no hole, and r²SCAN's starts may include its result. In \"HSE06, relaxed\", levels and comparisons between sites take the lower of the two forms, unless that hole went over 4.2 Å away. Where it's over 0.1 eV the lower, those comparisons leave out the other methods' values that involve this charge, as a film's means always do. They leave out those values in every method where HSE06's hole didn't stay at the defect, and r²SCAN's lies over 0.2 eV above one that spread or went elsewhere. A formation energy has the Fermi level at the same method's conduction edge and has Kumagai and Oba's correction for a charge's images. A level (q/q′) is the Fermi level at which those charges' lowest forms tie. Unless they say otherwise, levels are counted from the same method's conduction edge in the perfect cell, with its atoms at rest, so a positive one is in the band. The valence edge is that cell's highest filled level, and a level under it means that the holes would rather be in the band. Two charges' forms may lie at different places, and what is calculated from both then includes the energy of that move. The edges are from a 2×2×2 mesh through Γ. Electrons that spread over more than a quarter of the atoms are the band's, and give no value. Atoms' charges and spins, lengths and harmonic wavenumbers are r²SCAN's, the last with all but the defect's own atoms held. A free energy adds the ideal gases, those atoms' modes and an O₂'s spin states, less the chosen O's three modes for each O of the film that those atoms include or replace, and no other change in the film's vibrations or edges. To see whether the glass itself had relaxed, each of r²SCAN's forms was undone and relaxed, which can miss a gain. A form one hop away wasn't, and may include one. It's the end of a hop that was recorded, and others may end lower. In, Ga and Zn count as bonded to O, F or N within 2.65, 2.35 and 2.5 Å, and to Cl within 0.35 more. Two anions are bonded within 2.1 Å, or 2.3 with Cl. A metal's count of O leaves out an added O₂. Its bond to O is broken or made if it passes that length by 0.15 Å on both sides. Coordinates are in Å from the middle of the defect's anions, or from the O that has most of a lone hole, as are a form's distances to the chosen site and to other forms. The film's change leaves out any atom that is added or taken out, with its bonds.", "film's_making": "The film is modelled by 8 cubic, periodic and stoichiometric cells of 171 atoms, with no surface and no hydrogen of their own. A learned potential cooled each from a melt, at 10 K/ps from 1,900 to 700 K, at no pressure. r²SCAN relaxed the cells to zero pressure, though a cube keeps a shear stress of about 1 GPa, and aged them: it put a vacancy (neutral, and +2) or a proton at each O, or a hydride beside each metal atom, relaxed, undid that and relaxed again, and kept any form that was over 0.04 eV lower with no O–O or metal–metal bond. A wider search can still find lower ones. A sputtered or ALD film isn't made so, and its structure may differ.", "known_errors": "At 30 sites of ten such defects in three compositions, r²SCAN's search was repeated with up to twice the starts and other random shakes. Of their 55 forms, 51 kept their energy within 0.05 eV. The other four differed by 0.3 to 0.5 eV (20 to 35% of r²SCAN's mean gap), two each way, so a search can miss a lower form. In cells four times as large, relaxed again in r²SCAN at the lower cutoff and with no new search, 55 formation energies moved by 0.13 eV, and 39 levels by 0.12 (root mean squares; both about 9% of that gap). Those of charged added O, of two holes and of two trapped electrons moved by up to 0.5. One lone hole spread further there. At the same structures, 16 r²SCAN levels differed in VASP by 0.04 eV, and 47 formation energies by 0.08 (root mean squares; 3 and 6% of that gap). From each method's conduction edge, 27 two-electron levels of added O, and of N, F or Cl in an O's place, lay on average 0.60 eV higher in r²SCAN than in the RPA with G₀W₀'s edge, and 0.42 higher in HSE06 (20 and 14% of G₀W₀'s gap). DD-PBE0's and HISS's differed from the RPA's by 2 and 4% of it (root mean squares).", "lab_check": "No energy or level of this defect in an amorphous film was compared with a measurement, so those and their trends with composition are unchecked. We found no sound measured energy of a peroxide of In, Ga or Zn. In crystals, the enthalpies of making Li₂O₂, SrO₂ and BaO₂ from their metals' oxides and O₂ were compared with measured ones, at 298 K and with r²SCAN's harmonic modes. HSE06's were too high by 0.29 eV for each added O (a root mean square; 49% of their size), which misses our bar of 0.2 eV, DD-PBE0's by 49%, HISS's by 41% and r²SCAN's by 27%. HSE06's changes between metals were off by 17% of the measured changes, within our bar of 50%. In crystalline β-Ga₂O₃ a spin resonance is put down to a hole that traps itself on one O, though that is disputed. r²SCAN's search found none there, which is a miss. HSE06's direct relaxation was added after that, and so doesn't count, but traps one, with its level 0.14 eV (3% of the gap) over the valence edge. HSE06's gap of amorphous InGaZnO₄ is 21% under measured ones, and DD-PBE0's and HISS's are 8 to 9% over.", "cell": {"atoms": "In18 Ga36 Zn18 O99", "side_Å": 12.83, "film's_density_g/cm³": 5.66}, "site": "cell 3, site 91, an O that was chosen for having the largest share of its cell's highest filled level in r²SCAN", "that_O_in_the_perfect_film": {"its_metals_(and_how_many_O_each_has)": "Zn at 1.89 Å (4 O), Zn at 1.92 Å (4 O), Zn at 1.94 Å (4 O)", "Bader_charge_e": -1.28, "electron's_potential_energy_over_the_mean_at_O_eV": 0.86, "atoms_within_3.5_Å_of_it_xyz": "O 0.00 0.00 0.00; Zn 1.34 -0.91 -0.97; Zn -0.52 1.71 -0.70; Zn -1.53 -1.18 0.20; O 2.23 -1.73 0.72; O -2.16 1.18 -1.79; O -2.01 -1.86 -1.56; O -1.34 -2.21 1.82; O -3.05 -0.01 0.89; O 2.82 1.23 0.85; Ga 2.50 -0.31 2.09; Zn -1.57 -0.21 -2.88; O 2.65 0.19 -1.96; O -1.63 2.87 0.48; O 0.85 -2.37 -2.23; In 0.62 -2.75 1.90; O 0.62 2.74 -1.90"}, "cell's_gap_eV": {"r²SCAN": 1.67, "HSE06": 2.81, "DD-PBE0": 3.88, "HISS": 3.77, "HSE06, relaxed": 2.84}, "calculated_static_permittivity_in_the_correction": 12.2, "charges": [{"charge": "+2", "starting_structures": "53, of which 5 shared their charge with a band, or had no bond to hold it", "it_is": "a peroxide ion", "bonds": ["O–O at 1.510 Å"], "its_anions": [{"atom": "O", "its_metals_(and_how_many_O_each_has)": "Ga at 1.92 Å (4 O), In at 2.48 Å (6 O)", "Bader_charge_e": -0.71}, {"atom": "O", "its_metals_(and_how_many_O_each_has)": "Ga at 2.10 Å (5 O), In at 2.18 Å (6 O), Zn at 2.22 Å (4 O)", "Bader_charge_e": -0.74}], "from_the_chosen_site_Å": 3.75, "film's_change": {"furthest_move": "O by 1.02 Å", "move_over_0.5_Å": "2 O and 1 Ga", "bonds_broken": "1 In–O and 2 Ga–O", "bonds_made": "1 Ga–O"}, "atoms_within_3.5_Å_xyz": "O -0.36 0.58 -0.32; O 0.36 -0.58 0.32; In 1.27 1.01 1.50; Ga -0.11 0.56 -2.23; Ga -1.00 -1.94 1.16; O -2.35 -0.68 1.08; Zn 1.97 -1.87 -0.50; Zn -2.29 1.25 1.19; O 1.97 2.14 -0.16; O -1.09 -0.98 -2.55; O -0.53 1.69 2.37; O 1.63 0.58 -2.72; O -0.57 -3.19 -0.19; O -0.73 2.31 -2.33; In 0.33 3.39 -0.77", "its_own_atoms'_wavenumbers_cm⁻¹": [824, 492, 412, 352, 306, 209], "formation_energy_eV": {"r²SCAN": 3.62, "HSE06": 4.07, "DD-PBE0": 5.02, "HISS": 5.09, "HSE06, relaxed": 4.11}, "of_which_the_images'_correction_in_r²SCAN_eV": 0.47}, {"charge": "+1", "starting_structures": "11, of which 5 spread the hole over many atoms and 1 trapped their charge on other atoms", "atoms_with_at_least_0.1_of_the_hole's_spin": [{"atom": "O", "its_metals_(and_how_many_O_each_has)": "Zn at 1.91 Å (4 O), Zn at 1.91 Å (4 O), Zn at 1.95 Å (4 O)", "Bader_charge_e": -1.16, "spin": 0.24}, {"atom": "O", "its_metals_(and_how_many_O_each_has)": "Ga at 1.86 Å (4 O), Zn at 1.88 Å (4 O), Zn at 2.04 Å (4 O)", "Bader_charge_e": -1.15, "spin": 0.22, "from_the_first_Å": 2.88}], "from_the_chosen_site_Å": 0.22, "film's_change": {"furthest_move": "O by 0.22 Å"}, "atoms_within_3.5_Å_xyz": "O 0.00 0.00 0.00; Zn 1.47 -0.94 -0.79; Zn -0.45 1.78 -0.53; Zn -1.47 -1.22 0.41; O -2.09 1.17 -1.60; O -1.93 -1.83 -1.38; O 2.31 -1.71 0.92; Zn -1.43 -0.25 -2.64; O -2.94 -0.02 1.09; O -1.21 -2.21 2.02; O 0.93 -2.38 -2.04; O 2.74 0.19 -1.78; O 2.87 1.21 1.04; O -1.54 2.87 0.67; O 0.72 2.76 -1.73", "formation_energy_eV": {"r²SCAN": 1.82, "HSE06": 2.61, "DD-PBE0": 3.15, "HISS": 3.28, "HSE06, relaxed": 2.38}, "of_which_the_images'_correction_in_r²SCAN_eV": 0.11, "the_hole_as_it_relaxed_in_HSE06_directly,_with_that_method's_lengths_and_spins": {"atoms_with_at_least_0.1_of_the_hole's_spin": [{"atom": "O", "its_metals_(and_how_many_O_each_has)": "Zn at 2.01 Å (4 O), Zn at 2.02 Å (4 O), Zn at 2.15 Å (4 O)", "spin": 0.81}, {"atom": "O", "its_metals_(and_how_many_O_each_has)": "Ga at 1.84 Å (4 O), Zn at 1.87 Å (4 O), Zn at 1.99 Å (4 O)", "spin": 0.1, "from_the_first_Å": 2.76}], "from_the_chosen_site_Å": 0.24, "from_the_other_charges'_forms_Å": {"+2": 3.7}, "film's_change": {"furthest_move": "Zn by 0.28 Å"}, "formation_energy_eV": {"HSE06, relaxed": 2.38}}}], "between_the_charges'_forms_in_r²SCAN_Å": {"+2 and +1": 3.7}, "levels_from_the_conduction_edge_eV": {"(+2/0)": {"r²SCAN": -1.81, "HSE06": -2.03, "DD-PBE0": -2.51, "HISS": -2.54, "HSE06, relaxed": -2.05}, "(+2/+1)": {"r²SCAN": -1.8, "HSE06": -1.46, "DD-PBE0": -1.87, "HISS": -1.81, "HSE06, relaxed": -1.73}, "(+1/0)": {"r²SCAN": -1.82, "HSE06": -2.61, "DD-PBE0": -3.15, "HISS": -3.28, "HSE06, relaxed": -2.38}}, "those_levels_over_the_valence_edge_eV": {"(+2/0)": {"r²SCAN": -0.13, "HSE06": 0.78, "DD-PBE0": 1.37, "HISS": 1.23, "HSE06, relaxed": 0.79}, "(+2/+1)": {"r²SCAN": -0.13, "HSE06": 1.36, "DD-PBE0": 2.01, "HISS": 1.96, "HSE06, relaxed": 1.12}, "(+1/0)": {"r²SCAN": -0.14, "HSE06": 0.2, "DD-PBE0": 0.73, "HISS": 0.49, "HSE06, relaxed": 0.46}}, "correlation_energy_U,_the_second_electron's_level_less_the_first's_eV": {"r²SCAN": -0.01, "HSE06": -1.16, "DD-PBE0": -1.29, "HISS": -1.47, "HSE06, relaxed": -0.66}, "notes": ["At charge +2, the film doesn't go back once the defect is undone, but in r²SCAN stays 0.26 eV over where it began.", "In r²SCAN the level (+2/0) is under the valence edge, so that charge's holes would rather be in the band.", "In r²SCAN the level (+2/+1) is under the valence edge, so that charge's holes would rather be in the band.", "In r²SCAN the level (+1/0) is under the valence edge, so that charge's holes would rather be in the band."], "note_on_the_runs": "A run of rough relaxations has up to four, with the time of all and the steps of the longest.", "run_times": ["rough r²SCAN relaxations of a search, in our DFT code, 33 runs (171 atoms): 119 to 1,292 s each on 4 vCPUs (AMD EPYC, Intel Xeon).", "relaxations with a learned potential, and not DFT (171 atoms): 8 s on one shared H100.", "r²SCAN relaxation and single point, in our DFT code, 3 runs (171 atoms): 193 to 1,740 s each on 8 vCPUs (AMD EPYC, Intel Xeon).", "single points in HSE06, DD-PBE0, HISS, with the search for lower states, in our DFT code, 2 runs (171 atoms): 71 to 158 s each on one H100.", "HSE06 relaxation and single point, in our DFT code, 3 runs (171 atoms): 34 to 86 s each on one H100.", "r²SCAN force constants by finite differences, in our DFT code, 2 runs (171 atoms): 405 to 998 s each on 8 vCPUs (Intel Xeon).", "r²SCAN relaxation and single point, in our DFT code (171 atoms): 15 s on one H200.", "rough r²SCAN relaxations of a search, in our DFT code (171 atoms): 50 s on 8 vCPUs (AMD EPYC).", "single points in HSE06, DD-PBE0, HISS, with the search for lower states, in our DFT code (171 atoms): 42 s on one H200.", "HSE06 relaxation and single point, in our DFT code (171 atoms): 29 s on one H200.", "single points in r²SCAN, HSE06, DD-PBE0, HISS, with the search for lower states, in our DFT code (171 atoms): 118 s on one H200.", "single points in HSE06, with the search for lower states, in our DFT code (171 atoms): 37 s on one H200."]}